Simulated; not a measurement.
{"formula": "InP", "space_group": "F-43m", "property": "the elastic constants, and the bulk, shear and Young's moduli", "method": {"name": "small strains, starting from the crystal as relaxed in revTPSS", "program": "VASP 6.6.1", "run_in": "revTPSS", "as_run": ["VASP strained the relaxed crystal, in revTPSS."], "in_general": "The cell is strained slightly along each independent direction, its atoms are relaxed, and the elastic constants are read from the stresses, in the ground state's own method and magnetic order. The moduli are Hill's means for a dense polycrystal at 0 K. They say how a perfect crystal gives at first, and nothing of when it yields or breaks. Our DFT code, VASP or ABINIT gives the forces and stresses, and our own scripts fit the constants to them. Outside our DFT code they also relax the atoms, and they correct VASP's stress for its cutoff."}, "notes": ["VASP strained the relaxed crystal, in revTPSS."], "structure": {"cell": {"a": 5.909}, "sites": [["In", "4a", 0, 0, 0], ["P", "4c", 0.25, 0.25, 0.25]], "relaxed_in": "revTPSS", "starting_structure": "a measured one from the Crystallography Open Database"}, "values": {"bulk_modulus_in_GPa": 63, "shear_modulus_in_GPa": 30, "Young's_modulus_in_GPa": 78}, "notes_on_the_results": {"notes": ["Elastic constants in GPa (atoms relaxed under strains of about 1%): C₁₁ = 89.4, C₁₂ = 50.3, C₄₄ = 40.7.", "A polycrystal, by Hill's mean: bulk modulus 63.4 GPa, shear modulus 30.3 GPa, Young's modulus 78.4 GPa, Poisson's ratio 0.29."]}, "run_times": {"this_calculation": ["The learned potential PET-OMat, finite-difference Hessian to precondition DFT's relaxation, 2 runs (2 atoms): 8 s each on 4 vCPUs (AMD EPYC).", "VASP, revTPSS relaxation in a fixed cell for the elastic constants, 2 runs (2 atoms, 1,024 k-points, 3 steps): 87 to 91 s each on 16 vCPUs (AMD EPYC).", "Together these used 49 vCPU-minutes."]}}